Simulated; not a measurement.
{"formula": "Ba2AgIn7", "space_group": "P-4m2", "property": "relaxed structure and formation energy", "method": {"name": "r²SCAN", "program": "dft", "known_error": "On alloys and other crystals with few anions or none in our tests, it missed measured formation enthalpies by 0.05 eV per atom and volumes by 1.5% on average. Its competing phases and elements may have used any of our builds. Put on one zero, their energies agreed within 0.13 meV per atom in nine of ten, but about one magnetic run in fifty ended in another state."}, "notes": ["A learned potential took the relaxation's first steps, and DFT finished it. No distortion of lower symmetry was looked for, except any that an order of spins or orbitals brings, so the crystal may be unstable against one.", "The hull is built from a list of measured and predicted phases of these elements, in the same method. Most of those were relaxed by a learned potential and then loosely by DFT, which in a few left the potential's cell as it was.", "In our tests the cohesive energies of 22 transition metals missed by 0.4 eV per atom on average, and a compound carries its elements' errors in proportion.", "The states at the Fermi level are averaged over about 0.1 eV.", "A label such as In1 counts that element's sites, in the structure's order.", "The formation energy is relative to bcc Ba, fcc Ag and tetragonal In.", "Our list of phases has no other structure of this formula, so none was compared."], "values": {"formation_energy_eV_per_atom": -0.478, "energy_above_hull_meV_per_atom": 13, "cohesive_energy_eV_per_atom": 2.85, "band_gap_eV": 0.0, "states_at_fermi_level_per_eV_per_atom": 0.31, "unenhanced_sommerfeld_coefficient_mJ_per_K2_per_mol_of_atoms": 0.72, "density_g_per_cm3": 6.71, "volume_Å3_per_atom": 29.34, "magnetic_order": "none", "dimensions_of_bonding": 3, "is_polar": false, "nearest_neighbours_Å": {"In–In": 2.86, "Ag–In": 2.89, "Ba–In": 3.75}, "neighbours": {"Ba": "14 In at 3.75 to 3.94 Å and 2 Ag at 3.86 Å", "Ag": "8 In (4 at 2.89 and 4 at 3.48 Å) and 4 Ba at 3.86 Å [distorted cuboctahedron]", "In1": "4 In at 2.89 Å, 4 Ag at 3.48 Å and 4 Ba at 3.86 Å [distorted cuboctahedron]", "In2 and In3": "8 In (4 at 2.98 and 4 at 3.48 Å) and 4 Ba at 3.94 Å [distorted cuboctahedron]", "In4": "5 In (1 at 2.86 and 4 at 2.98 Å) and 4 Ba at 3.75 Å", "In5": "3 In (1 at 2.86 and 2 at 2.89 Å), 2 Ag at 2.89 Å and 4 Ba at 3.78 Å"}, "lowest_mixture_of_other_formulas": [{"formula": "BaIn4", "space_group": "I4/mmm", "share_of_atoms": 0.5, "formation_energy_eV_per_atom": -0.513, "structure_is_from": "the Materials Project"}, {"formula": "BaAgIn3", "space_group": "I4mm", "share_of_atoms": 0.5, "formation_energy_eV_per_atom": -0.47, "structure_is_from": "OQMD"}], "energy_above_that_mixture_meV_per_atom": 13}, "structure": {"cell": {"a": 4.925, "c": 12.098}, "sites": [["Ba", "2g", 0, 0.5, 0.2462], ["Ag", "1a", 0, 0, 0], ["In", "1b", 0.5, 0.5, 0], ["In", "1c", 0.5, 0.5, 0.5], ["In", "1d", 0, 0, 0.5], ["In", "2g", 0, 0.5, 0.6381], ["In", "2g", 0, 0.5, 0.8747]], "relaxed_in": "r²SCAN", "before_relaxation": {"source": "a calculated one from the Alexandria database", "space_group": "P-4m2", "cell": {"a": 4.942, "c": 12.283}, "sites": [["Ba", "2g", 0, 0.5, 0.2465], ["Ag", "1a", 0, 0, 0], ["In", "1b", 0.5, 0.5, 0], ["In", "1c", 0.5, 0.5, 0.5], ["In", "1d", 0, 0, 0.5], ["In", "2g", 0, 0.5, 0.639], ["In", "2g", 0, 0.5, 0.873]]}}, "notes_on_the_results": {"notes": ["The relaxed crystal is itself among the listed phases, one from Alexandria.", "No moments survive from a start with parallel spins."]}, "run_times": {"relaxation_and_ground_state": ["The learned potential PET-MAD, first guess at the structure, which DFT may not use (10 atoms): 12 s on 4 vCPUs (AMD EPYC).", "r²SCAN single point, 4 runs (10 atoms): from 9 s (100 k-points, light settings) to 22 s (294 k-points) on 4 vCPUs (AMD EPYC), summing to 65 s.", "r²SCAN relaxation, 2 runs (10 atoms): 12 s (128 k-points, 5 steps) and 18 s (294 k-points, 4 steps) on 16 vCPUs (AMD EPYC).", "r²SCAN single point with band energies (10 atoms, 144 k-points, bands at 102 k-points): 16 s on 16 vCPUs (AMD EPYC).", "Together these used 17 vCPU-minutes."]}}